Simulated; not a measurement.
{"formula": "DyAl3", "space_group": "R-3m", "property": "orbital make-up of the electronic states", "method": {"name": "r²SCAN, with Löwdin's projections of the states", "program": "our DFT code", "known_error": "In our tests on 61 crystals, our DFT code and VASP agreed within 0.05 eV on a centre and 1 point on a share nine times in ten, but another choice of orbitals often changes a share by 10 to 60% of itself, and typically moves a centre by 0.1 eV, or by 0.3 for an early metal's d and 0.7 for a metal's p."}, "notes": ["Our DFT code projects the states on free atoms' orbitals, made orthogonal by Löwdin's method, and our own script averages over energy, so counts and shares are approximate.", "A shell's centre is the mean energy of the middle 80% of its filled states, over all its element's atoms, and its marks are the means around their 10% and 90% points. Its count includes its share of the bonds, so a formally empty shell has one too.", "Energies are from the Fermi level, and states are counted down to −17 eV. A shell may have gaps between its marks, so its centre is a mean and needn't be a level. Weight in a distant band can pull a mark far out, and the centre too.", "Densities of states are of both spins, and are converged to about 5%, except beside narrow peaks and in dips. Those at the Fermi level are averaged over about 0.1 eV, so beside a steep edge they take in its tail.", "The rest of the states lies in shells that aren't named, such as most elements' outer s, or in no orbital, as between the atoms. Most metals' empty p shells aren't projected on, so their neighbours' counts and shares take in part of that weight.", "The d shell of Dy is wide enough to take in part of the neighbours' states, so its weight in the filled states and at the Fermi level can be too high.", "The remaining notes are on the crystal's structure and ground state.", "Dy is calculated as trivalent, with its 4f electrons held in the core, so their moment and levels are left out. Its PAW file is pslibrary's, regenerated with an added f projector that was set by agreement with VASP."], "values": {"filled_shells": {"Dy 5d": {"electrons_per_atom": 2.6, "centre_eV": -2.32, "lower_mark_eV": -5.4, "upper_mark_eV": -0.5}, "Al 3p": {"electrons_per_atom": 2.0, "centre_eV": -3.23, "lower_mark_eV": -7.3, "upper_mark_eV": -0.8}}, "states_at_the_fermi_level_per_eV_per_atom": 0.29, "mean_states_per_eV_per_atom_in_ranges_from_the_fermi_level": {"−1.5 to 0 eV": 0.41, "−0.3 to 0 eV": 0.34, "0 to 0.3 eV": 0.27, "0 to 1.5 eV": 0.32}, "shares_at_the_fermi_level_percent": {"Al 3p": 50, "Dy 5d": 34, "the rest": 16}, "states_at_the_fermi_level_per_eV_per_atom_of_its_element": {"Dy 5d": 0.4, "Al 3p": 0.2}}, "structure": {"cell": {"a": 6.154, "c": 21.04}, "sites": [["Dy", "3a", 0, 0, 0], ["Dy", "6c", 0, 0, 0.218], ["Al", "9e", 0.5, 0, 0], ["Al", "18h", 0.1468, 0.8532, 0.5564]], "relaxed_in": "r²SCAN", "starting_structure": "a calculated one from the Materials Project"}, "ground_state": {"method": "r²SCAN", "program": "our DFT code", "energy_above_hull_meV_per_atom": 0, "magnetic_order_without_4f_moments": "none"}, "notes_on_the_results": {"notes": ["Within 1.5 eV of the Fermi level the density of states, per eV and atom and averaged over about 0.1 eV, is highest (0.66) at the lower end of that range. Within 1.5 eV of the Fermi level it is lowest (0.17) at +0.65 eV."]}, "run_times": {"this_property": ["Our DFT code, r²SCAN single point with density of states (12 atoms, 7×7×7 k-mesh, 13×13×13 k-mesh for the density of states): 18 s on 16 vCPUs (AMD EPYC)."]}}